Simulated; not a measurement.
{"formula": "Sr2Bi2O2S3", "space_group": "C2/m", "property": "point defect", "of": {"defect": "Bi vacancy"}, "method": {"name": "r²SCAN supercell at one k-point, searched from several starting structures in PBEsol, corrected for its size, and set against HSE06's band edges", "program": "VASP 6.6.1, with our DFT code for the band edges and the permittivity, and pydefect 0.10.1 for the correction", "known_error": "This sort of defect wasn't checked systematically, but donors' levels deeper than 0.1 eV were 0.4 eV from measured ones on average, and anion vacancies' 0.6 eV, and localised holes were up to 0.8 eV too deep; formation energies were 0.5 eV off for Schottky and Frenkel pairs, nearly all in halides, and a like calculation of neutral oxygen vacancies was 0.8 eV off."}, "notes": ["Charges from +3 to −3 were calculated, in a supercell of 54 atoms whose images lie 10.0 Å apart. There, at one mean-value k-point, away from Γ, VASP relaxed 40 defect structures with PBEsol, and then, with r²SCAN, the best at each charge that the defect held. A relaxation stops, often at its first step in the second functional, once it is predicted to gain under 4 meV more in the first or 8 meV in the second, and that gain is counted. One that runs out of steps may have up to 50 meV left. The size correction (after Kumagai and Oba) uses a static permittivity of 12 to 109 by axis.", "At a charge of −1 or above, the vacancy's holes can bond the anions around it in many ways. So further starting structures brought those anions together, or moved one towards the empty site. The most promising new structures, if any, were also relaxed in r²SCAN, and count where it finds them clearly lower. A still lower one isn't ruled out.", "Only the nearest neighbours are listed, so longer bonds may be left out.", "The remaining notes are on the crystal's structure and ground state.", "Without spin–orbit coupling, the gap in r²SCAN of a compound of Pb, Bi or Po can be far wider than the real one, as it is in PbTe and Bi₂Te₃.", "With spin–orbit coupling a gap in r²SCAN is usually too narrow, so it needn't be nearer the real one than the gap without."], "structure": {"cell": {"a": 13.143, "b": 3.981, "c": 9.514, "beta": 124.19}, "sites": [["Sr", "4i", 0.0981, 0, 0.3913], ["Bi", "4i", 0.3079, 0, 0.8642], ["O", "4i", 0.313, 0, 0.6509], ["S", "2a", 0, 0, 0], ["S", "4i", 0.3705, 0, 0.2865]], "relaxed_in": "r²SCAN", "starting_structure": "a calculated one, made by putting other elements into a structure from the Materials Project or the Crystallography Open Database and relaxing it with the learned potential PET-OMat"}, "values": {"host_band_gap_eV": 2.08, "stable_charges": [3, 1, -2, -3], "further_charges_may_be_stable": true, "transition_levels": [{"charges": "+3/+1", "above_valence_band_eV": 0.39, "below_conduction_band_eV": 1.69}, {"charges": "+1/-2", "above_valence_band_eV": 0.8, "below_conduction_band_eV": 1.28}, {"charges": "-2/-3", "above_valence_band_eV": 0.94, "below_conduction_band_eV": 1.14, "kind": "hole localised at the defect"}], "formation_energy_with_fermi_level_at_valence_band_top_eV": {"+3": 1.23, "+1": 2.01, "0": 3.36, "-1": 3.68, "-2": 4.41, "-3": 5.35}, "formation_energy_with_fermi_level_in_mid_gap_eV": 2.23, "growth_for_these_energies": {"favours_the_defect": "most", "chemical_potentials_from_elements_at_0_K_eV": {"Bi": -0.01}, "in_equilibrium_with": ["solid SrS from the Materials Project", "solid Sr₄Bi₆S₁₃ (structure by analogy)", "solid SrSO₄ from the Materials Project"]}, "opposite_growth": {"chemical_potentials_from_elements_at_0_K_eV": {"Bi": 0.0}, "in_equilibrium_with": ["elemental Bi"], "adds_to_formation_energy_eV": 0.01}, "unpaired_electrons": {"+3": 0, "+1": 0, "-2": 1, "-3": 0}, "capture_of_a_carrier": {"charge_before": -2, "captures": "electron", "zero_phonon_line_eV": 1.14, "relaxation_energy_eV": 0.67, "mean_phonon_energy_meV": 29, "huang_rhys_factor": 22.7, "classical_barrier_to_nonradiative_capture_eV": 0.08, "emission_peak_if_radiative_eV": 0.47, "emission_width_at_300_K_eV": 0.46}}, "ground_state": {"method": "r²SCAN", "program": "our DFT code", "energy_above_hull_meV_per_atom": 0, "magnetic_order": "none"}, "notes_on_the_results": {"notes": ["Aligned by the mean electrostatic potential, HSE06's valence-band top lies 0.25 eV below r²SCAN's, and its conduction-band bottom 0.04 eV above r²SCAN's, whose gap is 1.78 eV with the supercell's settings. These values leave out spin–orbit coupling, which narrows the ground state's gap by 0.47 eV. Unless it is said below, a deep level stays put while those edges move, so its depth changes by that edge's shift.", "The level (+3/+1) takes more than one electron at once, and there the charge +2 lies at most 0.39 eV higher (which is what a free hole adds to the charge of +1), so the size of any negative U isn't known. The level (+1/−2) takes more than one electron at once (negative U), and there the charge 0 lies 0.55 eV higher and −1 lies 0.07 eV higher. At the level (−2/−3) the hole is localised on a single O (one with 3 Sr neighbours). Its energy is taken from the orbital that it empties, in the distorted cell with that orbital filled, since r²SCAN would spread it out, and moves with the valence-band top from r²SCAN to HSE06.", "At a charge of −3, its nearest O (at first 2.07 Å away) moves about 0.25 Å outwards. At a charge of +1, one S atom nearby moves 2.4 Å, into the empty site, and then has 1 O at 1.61 Å and 1 S at 2.09 Å. At a charge of +3, one S atom nearby moves 2.6 Å, into the empty site, and then has 1 O at 1.60 Å and 1 S at 2.08 Å, and 5 atoms have between them formed 1 O–S bond of 1.60 Å and 2 S–S bonds of 2.08 to 2.13 Å. At a charge of −2 the defect has the localised hole. 85% of its orbital is on one O. The O's 3 bonds to Sr, of 2.24 Å, lengthen by between 0.14 and 0.17 Å.", "At a charge of −1 it or the atoms near it can rearrange, but the best such structure that was found misses being stable by 0.07 eV where it comes nearest: one S atom nearby moves 1.3 Å towards the site, and then has 1 O at 1.66 Å.", "At a charge of −2 the defect can capture an electron from the conduction-band bottom, which frees 1.14 eV. The atoms then move, by 3.4 amu^½ Å in mass-weighted distance, and give 0.67 eV to phonons, so the emission peaks at 0.47 eV. Of that relaxation, 0.17 eV is the correction for the cell's size, mostly for the ions' polarisation beyond it. The motion and its forces are only those within the cell. By the forces that set off that motion, the phonons' mean energy is 29 meV, and so the Huang–Rhys factor is 23. That makes the band 0.33 eV wide at half its height in the cold, and 0.46 eV at 300 K. The two states' parabolas cross 0.08 eV up, which is the classical barrier to capture without light. Any error in HSE06's gap passes into these energies. Stiff modes rule the phonons' mean energy, so the Huang–Rhys factor is a lower bound. In our tests in GaN, this method's emission peaks were 0.15 to 0.9 eV too low.", "O₂ is taken as no richer than at 1000 K and 1 bar, and all else is at 0 K. With the Fermi level less than 0.29 eV below the conduction-band bottom its energy is below zero, so it would form until it had pushed the Fermi level back."]}, "run_times": {"this_property": ["Our DFT code, r²SCAN single point (9 atoms, 48 k-points): 7 s on 4 vCPUs (AMD EPYC).", "Our DFT code, HSE06 single point with band energies (9 atoms, 54 k-points, bands at 4 k-points): 1.7 min on 16 vCPUs (Intel Xeon).", "Our DFT code, r²SCAN single point with band energies (9 atoms, 108 k-points, bands at 4 k-points): 9 s on 4 vCPUs (Intel Xeon 6975P-C).", "Our DFT code, r²SCAN DFPT Γ-point phonons, permittivity and Born charges with their ground state (9 atoms, 81 k-points, further k-points of its own for the field's response): 54 s on 16 vCPUs (AMD EPYC).", "Our DFT code, r²SCAN DFPT Γ-point phonons with their ground state (9 atoms, 300 k-points): 41 s on 16 vCPUs (AMD EPYC).", "pydefect, finite-size charge corrections, 51 runs: 2 to 4 s each on 4 vCPUs, summing to 1.9 min.", "Its runs, timed or not, include those on the perfect crystal, and any on an element, but not those behind its hull of competing phases."]}}